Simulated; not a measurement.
{"formula": "FeCr2TiO6", "space_group": "P1", "property": "a calculation that gave no result", "of": {"calculation": "magnetocrystalline anisotropy", "settings": {"functional": "r2SCAN", "self-consistent": false}}, "method": {"name": "magnetocrystalline anisotropy, for the crystal as relaxed in r²SCAN+U (U = 2.5 eV on Fe, 1 eV on Cr and 1.4 eV on Ti)", "program": "dft"}, "notes": ["The remaining notes are on the crystal's structure and ground state.", "In our tests on oxides, the gap in r²SCAN with a U missed measured ones by 0.5 eV on average, and was about as often too wide as too narrow.", "r²SCAN+U can choose the wrong magnetic order, or give one to a crystal that really has none.", "With a U, an order of the d orbitals can distort a crystal far more than it really does."], "caution": "The crystal's structure or ground state is in some doubt; see the notes after the results.", "structure": {"cell": {"a": 5.038, "b": 5.055, "c": 5.404, "alpha": 62.57, "beta": 62.73, "gamma": 60.21}, "sites": [["Fe", "1a", 0, 0, 0], ["Cr", "1a", 0.2956, 0.2964, 0.1195], ["Cr", "1a", 0.7942, 0.7945, 0.6225], ["Ti", "1a", 0.4947, 0.4991, 0.5145], ["O", "1a", 0.0928, 0.4162, 0.8236], ["O", "1a", 0.2013, 0.8897, 0.3395], ["O", "1a", 0.417, 0.6742, 0.8289], ["O", "1a", 0.5688, 0.2026, 0.3475], ["O", "1a", 0.678, 0.0886, 0.829], ["O", "1a", 0.8884, 0.5675, 0.3465]], "relaxed_in": "r²SCAN+U (U = 2.5 eV on Fe, 1 eV on Cr and 1.4 eV on Ti)", "starting_structure": "a calculated one from the Alexandria database"}, "ground_state": {"method": "r²SCAN+U", "program": "dft", "energy_above_hull_meV_per_atom": 48, "magnetic_order": "ferrimagnetic"}, "notes_on_the_results": {"notes": ["The anisotropy is not settled, since the spins' response to spin–orbit coupling comes out unstable. An unstable response may be the method's fault, or the calculated collinear order may be no minimum.", "The remaining notes are on the crystal's structure and ground state.", "The crystal's structure is within 0.1 Å of space group R3.", "The crystal's relaxation began in space group R3 with 10 atoms in the primitive cell, and didn't keep that symmetry."]}, "run_times": {"this_calculation": ["r²SCAN single point with force-theorem magnetic anisotropy, stopped by an error, 3 runs (10 atoms, 108 k-points, spin-polarised): 50 to 73 s each on 16 vCPUs (AMD EPYC), summing to 2.9 min."]}}